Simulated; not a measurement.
{"formula": "K2Na2P2S6", "space_group": "C2/m", "property": "electric field gradients and quadrupole couplings", "method": {"name": "r²SCAN+rVV10", "program": "dft", "known_error": "In our tests on 74 crystals, 83 quadrupole couplings of various elements lay typically 10% from the measured ones, and within 25% four times in five, though small ones can be far off."}, "notes": ["The gradients are for atoms at rest. Vzz is the tensor's principal value of largest size. A coupling is the size of eQVzz/h, for the isotope's tabulated quadrupole moment Q (Stone, IAEA, INDC(NDS)-0833, 2021). A site's number counts its element's sites in the structure's order.", "The remaining notes are on the crystal's structure and ground state.", "The gap in r²SCAN+rVV10 is typically 20 to 30% too narrow, by our tests."], "caution": "Some of these results are doubtful; see the notes after them.", "structure": {"cell": {"a": 6.729, "b": 11.407, "c": 8.196, "beta": 107.08}, "sites": [["K", "4g", 0, 0.1866, 0], ["Na", "4h", 0, 0.3355, 0.5], ["P", "4i", 0.0536, 0, 0.6443], ["S", "4i", 0.2097, 0, 0.2817], ["S", "8j", 0.2247, 0.148, 0.7117]], "relaxed_in": "r²SCAN+rVV10", "starting_structure": "a calculated one, made by putting other elements into a structure from the Materials Project or the Crystallography Open Database and relaxing it with the learned potential PET-OMat"}, "values": {"sites": {"K": {"Vzz_1e21_V_per_m2": -1.85, "asymmetry": 0.83, "isotope": "39K", "quadrupole_coupling_size_MHz": 2.7, "highest_NQR_line_MHz": 1.5}, "Na": {"Vzz_1e21_V_per_m2": -0.055, "asymmetry": 0.06, "Vzz_axis": "at 66° to its shortest bond (to S)", "isotope": "23Na", "quadrupole_coupling_size_MHz": 0.138, "highest_NQR_line_MHz": 0.069}, "P": {"Vzz_1e21_V_per_m2": -0.56, "asymmetry": 0.52}, "S1": {"Vzz_1e21_V_per_m2": 19.5, "asymmetry": 0.16, "isotope": "33S", "quadrupole_coupling_size_MHz": 32.7, "highest_NQR_line_MHz": 16.4}, "S2": {"Vzz_1e21_V_per_m2": 19.1, "asymmetry": 0.15, "isotope": "33S", "quadrupole_coupling_size_MHz": 32.0, "highest_NQR_line_MHz": 16.1}}}, "ground_state": {"method": "r²SCAN+rVV10", "program": "dft", "energy_above_hull_meV_per_atom": 9, "magnetic_order": "none"}, "notes_on_the_results": {"notes": ["Where the asymmetry is near 1, Vzz's sign and axis say little."]}, "run_times": {"this_property": ["r²SCAN+rVV10 single point with electric field gradients (12 atoms, 135 k-points): 8 s on 16 vCPUs (Intel Xeon)."]}}